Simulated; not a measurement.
{"formula": "AsTeSe", "space_group": "C2/m", "property": "Seebeck coefficient against doping and temperature", "of": {"carriers": "holes"}, "method": {"name": "Boltzmann equation at a constant relaxation time, on HSE06's bands with spin–orbit coupling, as our own script fitted them to its levels and r²SCAN's", "program": "The DFT code and BoltzTraP2 26.3.1", "known_error": "In our tests on 16 doped crystals with gaps under 1 eV in r²SCAN, it missed 66 measured coefficients by 20 μV/K in the median, and nine in ten by under 70."}, "notes": ["The undoped values hang on the gap, and the coefficient above all on the assumption that electrons and holes have the same relaxation time. At 300 K they hold only for a perfect crystal, since a real one's defects can outnumber so few carriers.", "Each mass is that of one parabolic band with as many holes and the same conductivity or Seebeck coefficient. Those are of the holes alone, and count the undoped crystal's own among them.", "The values without an axis are for grains of all orientations side by side. In so low a symmetry the axes are the conductivity's principal ones, which are found anew at each doping and temperature.", "While one sign of carrier conducts, the coefficient depends on how the relaxation time changes with energy, and not on its length. The second set of values has scattering in proportion to the density of states, which in doped crystals missed measurements by more, nearly always falling short, and sometimes had the wrong sign.", "Doping only moves the Fermi level in the static crystal's bands, which is crude at 10²¹ per cm³. Phonon drag and polarons are left out, and whether the crystal can be so doped or so heated isn't calculated.", "The remaining notes are on the crystal's structure and ground state.", "The ground state's two gaps alone don't show whether spin–orbit coupling has inverted the bands.", "With spin–orbit coupling a gap in r²SCAN+rVV10 is usually too narrow, unless the bands are inverted, so it needn't be nearer the real one than the gap without."], "caution": "The crystal's structure or ground state is in some doubt; see the notes after the results.", "structure": {"cell": {"a": 11.079, "b": 3.993, "c": 7.98, "beta": 106.28}, "sites": [["As", "4i", 0.1272, 0, 0.3415], ["Te", "4i", 0.373, 0, 0.9167], ["Se", "4i", 0.3496, 0, 0.4028]], "relaxed_in": "r²SCAN+rVV10", "starting_structure": "a calculated one from the Alexandria database"}, "values": {"net_doping_per_cm3": [1e+18, 1e+19, 1e+20, 1e+21], "seebeck_coefficient_microvolt_per_K": {"300 K": [274, 126, 115, 25], "600 K": [430, 290, 181, 53], "900 K": [162, 352, 228, 79]}, "seebeck_coefficient_with_scattering_by_density_of_states_microvolt_per_K": {"300 K": [205, 47, 14, 4], "600 K": [300, 131, 38, 15], "900 K": [199, 198, 79, 28]}, "seebeck_coefficient_by_axis_microvolt_per_K": {"best conducting": {"300 K": [267, 118, 121, 24], "600 K": [437, 289, 186, 52], "900 K": [261, 368, 232, 78]}, "second": {"300 K": [282, 132, 114, 27], "600 K": [448, 294, 181, 56], "900 K": [219, 366, 229, 83]}, "third": {"300 K": [289, 141, 93, 22], "600 K": [350, 283, 159, 46], "900 K": [-148, 249, 208, 70]}}, "conductivity_over_relaxation_time_1e18_per_ohm_m_s": {"300 K": [0.17, 1.4, 11, 85], "600 K": [0.13, 1.2, 11, 82], "900 K": [0.46, 1.2, 9.9, 77]}, "conductivity_over_relaxation_time_by_axis_1e18_per_ohm_m_s": {"best conducting": {"300 K": [0.27, 2.1, 16, 140], "600 K": [0.21, 1.8, 16, 130], "900 K": [0.64, 1.8, 16, 120]}, "second": {"300 K": [0.17, 1.5, 12, 95], "600 K": [0.14, 1.3, 12, 92], "900 K": [0.46, 1.3, 11, 87]}, "third": {"300 K": [0.055, 0.5, 4.0, 23], "600 K": [0.051, 0.43, 3.6, 22], "900 K": [0.29, 0.43, 3.2, 21]}}, "undoped_seebeck_coefficient_microvolt_per_K": {"300 K": 179, "600 K": 100, "900 K": 81}, "undoped_seebeck_coefficient_with_scattering_by_density_of_states_microvolt_per_K": {"300 K": 394, "600 K": 247, "900 K": 174}, "undoped_seebeck_coefficient_by_axis_microvolt_per_K": {"best conducting": {"300 K": 297, "600 K": 238, "900 K": 197}, "second": {"300 K": null, "600 K": 62, "900 K": 114}, "third": {"300 K": null, "600 K": -105, "900 K": -187}}, "undoped_conductivity_over_relaxation_time_1e18_per_ohm_m_s": {"300 K": 0.00018, "600 K": 0.041, "900 K": 0.44}, "undoped_conductivity_over_relaxation_time_by_axis_1e18_per_ohm_m_s": {"best conducting": {"300 K": 0.00027, "600 K": 0.056, "900 K": 0.58}, "second": {"300 K": 0.00015, "600 K": 0.039, "900 K": 0.43}, "third": {"300 K": 0.00011, "600 K": 0.03, "900 K": 0.3}}, "undoped_carriers_of_each_sign_per_cm3": {"300 K": 640000000000000.0, "600 K": 2e+17, "900 K": 2.5e+18}, "fermi_level_below_the_valence_band_top_eV": {"300 K": [-0.01, 0.08, 0.22, 0.47], "600 K": [-0.11, 0.02, 0.18, 0.46], "900 K": [-0.17, -0.07, 0.13, 0.44]}, "conductivity_mass_in_electron_masses": {"300 K": [0.17, 0.21, 0.27, 0.33], "600 K": [0.22, 0.24, 0.27, 0.34], "900 K": [0.26, 0.27, 0.28, 0.37]}, "seebeck_mass_in_electron_masses": {"300 K": [0.18, 0.22, 0.92, 0.83], "600 K": [0.39, 0.47, 0.88, 0.89], "900 K": [0.68, 0.71, 0.88, 0.92]}, "highest_power_factor_over_relaxation_time_1e10_W_per_m_K2_s": {"300 K": 17, "600 K": 43, "900 K": 67}, "doping_at_that_power_factor_per_cm3": {"300 K": 2e+20, "600 K": 3e+20, "900 K": 3e+20}, "seebeck_coefficient_at_that_power_factor_microvolt_per_K": {"300 K": 88, "600 K": 129, "900 K": 148}, "with_a_coefficient_of_at_least_100_microvolt_per_K": {"highest_power_factor_over_relaxation_time_1e10_W_per_m_K2_s": {"300 K": 17}, "doping_at_that_power_factor_per_cm3": {"300 K": 2e+20}, "seebeck_coefficient_at_that_power_factor_microvolt_per_K": {"300 K": 100}}, "gap_of_these_bands_eV": 0.43}, "ground_state": {"method": "r²SCAN+rVV10", "program": "dft", "energy_above_hull_meV_per_atom": 38, "magnetic_order": "none"}, "notes_on_the_results": {"notes": ["The bands are r²SCAN's, corrected by a fit to HSE06's own levels at 44 k-points. Near the edges the fit misses a point that is left out of it by about 5 meV, on average.", "The bands have a gap of 0.43 eV, against a gap of 0.18 eV in r²SCAN with spin–orbit coupling.", "Within 0.3 eV of their top, the valence bands have maxima at the zone-boundary point k = (1, 0, −0.5) (one valley). Here k is in the reciprocal axes of the conventional cell. Valleys with a barrier of under 15 meV between them count as one. Where two bands cross, the interpolation can make the crossing look like a valley.", "The sums count the calculated bands' states within 1.2 eV of the band edges, with BoltzTraP2's limit on the Fermi function's argument (fd._FD_XMAX) set to 60. For the second set, our script finds the mean squared velocity at each energy in bins of 0.005 meV, on up to eight randomly shifted k-meshes.", "BoltzTraP2 interpolated the bands from 620 k-points that symmetry leaves distinct, and misses further points near the edges by about 3 meV. As a check, the sums were repeated with those further points in the interpolation, with other random shifts. That changes the given tables of Seebeck coefficients and conductivities by 10% or less, with a coefficient's size taken as at least 86 μV/K and at most 500. Any that it changes by over 10%, or doesn't give, is null, as is an axis's coefficient wherever its conductivity is. So is any mass or power factor that rests on one, or itself changes by over 10%, or whose best doping isn't settled.", "The undoped crystal's own electrons and holes change the coefficient by 10 μV/K or more up to 10¹⁸ per cm³ at 600 K and up to 10¹⁹ at 900 K, and the second set's often at heavier doping and lower temperature too. Those values hang on the gap, and on giving electrons and holes the same relaxation time.", "The highest power factor is sought among the dopings of 10¹⁷ to 10²¹ per cm³ that give the coefficient the carriers' own sign, and leave the Fermi level within 0.5 eV of the gap. At 300 K its coefficient is under 100 μV/K in size, so the carriers' own conduction of heat would leave a poor thermoelectric.", "The remaining notes are on the crystal's structure and ground state.", "In r²SCAN+rVV10, a gap as narrow as this crystal's is often half the real one, or less."]}, "run_times": {"this_property": ["r²SCAN single point, 2 runs (6 atoms): 4 s (60 k-points) and 37 s (240 k-points) on 4 vCPUs.", "r²SCAN single point with band energies, 3 runs (6 atoms, 144 k-points): from 5 s (bands at 33 k-points) to 17 s (bands at 20 k-points) on 4 vCPUs, summing to 36 s.", "r²SCAN+SOC single point with band energies, 9 runs (6 atoms, 120 k-points): from 8 s (bands at 4 k-points) to 30 s (bands at 145 k-points) on 16 vCPUs (AMD EPYC), summing to 2.5 min.", "Gaussian-process model of a hybrid's correction to the bands, 3 runs: 1 to 2 s each on 4 vCPUs (AMD EPYC), summing to 5 s.", "HSE06+SOC single point with band energies, 2 runs (6 atoms, 30 k-points, light settings): 94 s (bands at 14 k-points) and 1.7 min (bands at 18 k-points) on 16 vCPUs (AMD EPYC).", "BoltzTraP2, band interpolation and Boltzmann transport, 2 runs (6 atoms, 5 bands): 66 s (620 irreducible k-points) and 67 s (652 irreducible k-points) on 4 vCPUs (Intel Xeon).", "BoltzTraP2, band interpolation and search for valleys (6 atoms, 5 bands, 620 irreducible k-points): 30 s on 4 vCPUs (AMD EPYC).", "Together these used 1.8 vCPU-hours."]}}